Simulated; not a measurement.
{"formula": "Li3AgO3", "space_group": "P4_2/mnm", "property": "effective masses", "method": {"name": "r²SCAN without spin–orbit coupling or phonons, as the bare bands' conductivity masses, averaged over each edge's carriers at 300 K", "program": "The DFT code and BoltzTraP2 26.3.1", "known_error": "We have no test on the edges of a gap that may lie between d levels, whose masses depend strongly on the functional."}, "notes": ["A carrier's mass is the harmonic mean over directions.", "The distance to the next band is the least at one k-point, among the states within 0.1 eV of the edge.", "The remaining notes are on the crystal's structure and ground state.", "In our tests on oxides and fluorides of Cu or Ag that is beyond divalent, the gap in r²SCAN was typically 45 to 65% narrower than HSE06's, which may itself be too wide."], "caution": "Some of these results are doubtful; see the notes after them.", "structure": {"cell": {"a": 9.117, "c": 3.527}, "sites": [["Li", "4f", 0.1704, 0.1704, 0], ["Li", "8i", 0.1442, 0.5915, 0], ["Ag", "4f", 0.3835, 0.3835, 0], ["O", "4g", 0.3921, 0.6079, 0], ["O", "8i", 0.1663, 0.3826, 0]], "relaxed_in": "r²SCAN", "starting_structure": "a calculated one from the Open Quantum Materials Database"}, "values": {"electron_mass_mₑ": 1.5, "electron_masses_by_direction_mₑ": {"in the ab plane": 1.1, "along c": 4.7}, "electron_density_of_states_mass_mₑ": 2.6, "effective_density_of_conduction_states_at_300_K_per_cm3": 1e+20, "conduction_bottom_at": "A", "distance_to_the_next_conduction_band_eV": 0.0, "hole_mass_mₑ": 2.3, "hole_masses_by_direction_mₑ": {"in the ab plane": 1.6, "along c": 11}, "hole_density_of_states_mass_mₑ": 3.7, "effective_density_of_valence_states_at_300_K_per_cm3": 1.8e+20, "valence_top_at": "Γ", "distance_to_the_next_valence_band_eV": 0.07}, "ground_state": {"method": "r²SCAN", "program": "dft", "energy_above_hull_meV_per_atom": 0, "magnetic_order": "none"}, "notes_on_the_results": {"notes": ["Two bands meet at the conduction bottom, to within 5 meV.", "The gap of these bands, 1.66 eV, is well under HSE06's with spin–orbit coupling, 2.86, so their edges may be other states than the real ones, or have other shapes."]}, "run_times": {"this_property": ["r²SCAN single point with band energies, 5 runs (28 atoms, 32 k-points): from 9 s (bands at 33 k-points) to 49 s (bands at 320 k-points) on 16 vCPUs (Intel Xeon), summing to 2.2 min.", "r²SCAN single point with band energies (28 atoms, 32 k-points, bands at 1 k-point): 18 s on 4 vCPUs (Intel Xeon).", "BoltzTraP2, band interpolation and Boltzmann transport (28 atoms, 12 bands, 374 irreducible k-points): 5 s on 4 vCPUs (AMD EPYC).", "Together these used 36 vCPU-minutes."]}}